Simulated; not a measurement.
{"title": "A matched pair for the selective deposition of Ru: Ru(chd)(CO)₃, with no inhibitor, on oxidised Ru and on SiO₂", "precursor": "Ru(chd)(CO)₃ [tricarbonyl(1,3-cyclohexadiene)ruthenium]", "co-reactant": "H₂ [hydrogen]", "series": ["Selective deposition: Ru(chd)(CO)₃ [tricarbonyl(1,3-cyclohexadiene)ruthenium], with no inhibitor, on two surfaces. The first is each member in turn, and the second is amorphous SiO₂ with 4.1 OH per nm²", "Selective deposition: each precursor, with no inhibitor, on two surfaces. The first is a disordered RuO₂ layer on Ru(0001), with 3.8 OH per nm² (a model of ruthenium's native oxide), and the second is amorphous SiO₂ with 4.1 OH per nm²"], "method": "Plane-wave PAW DFT, on periodic slabs. Learned potentials quenched any glass and proposed the poses and paths, and r²SCAN+rVV10 refined the lowest, so it gives the structures, bond lengths and charges. The other functionals' energies are single points on those structures, with hybrids only where the slab has a gap. A lower pose or path may exist, and only a few sorts of first reaction were searched.", "known_errors": "Such calculations failed our test of whether they predict a measured selectivity. A kinetic rule, which we fixed beforehand, turned their energies into a call of growth on one surface, on the other, or with no selectivity. It was right for 22 of 50 published cases (44%), where always saying “no selectivity” is right for 25. Of the 25 selective cases it got 6 and had 3 backwards, and it called 9 of the other 25 selective. Where all the functionals agreed it was right for 19 of 38. On 24 further cases it got 11, as does that same guess. This tests the slabs, the energies and that rule together, and says nothing of any one energy's accuracy. The simpler comparisons of rates that are given here weren't tested themselves, and neither they nor the methods' agreement should be read as a forecast of whether or where a film grows. Each surface is one small, ideal patch, which is taken to stay as it is. A rate is that of the most reactive site that was found, however scarce, so a face with few such sites can seem as reactive as one with many. Steps, grain boundaries, dirt, later reactions, the precursor's decomposition in the gas and the growth of nuclei are left out, so a ratio of first steps' rates isn't a film's selectivity. This method's transition states missed our check against measurements: r²SCAN+rVV10 put 18 of 19, mostly of small molecules on silicon and metals, lower against the gas than experiments do, and was off by 0.38 eV on average (76% of their mean size, or 3.7 decades in a rate at 250 °C), and rev-vdW-DF2 by 0.30 eV (59%). A second check judged r²SCAN+rVV10's mean errors by pass marks that we fixed beforehand. Its measurements are mostly of small molecules, and its desorptions mostly of weakly bound ones, near 200 K. The 55 free-energy barriers to desorption from metals were 22% off, mostly too high, which passes, but is no better than guessing one value for all (rev-vdW-DF2 was 30% off, mostly too low, and misses). Without Au and Ag r²SCAN+rVV10's error is 32%, which would miss. The 31 on bare oxides and graphite were 18% off, which passes (rev-vdW-DF2 was 29% off, and misses). The 20 prefactors of desorption were 1.5 decades off, mostly too high, which only just passes, but is no better than guessing one value for all. The 16 free-energy barriers to a first reaction on metals were 26% off, mostly too low, which misses (rev-vdW-DF2 was 26% off, mostly too low, and misses). The 14 free-energy barriers to a layer's decomposition on metals were 51% off, mostly too high, which misses, and is no better than guessing one value for all (rev-vdW-DF2 was 50% off, and misses). The worst was four times too high, in a perfect layer that left its fragments no free site, and 3 more layers gave no value. The 10 chances that a precursor reacts at a collision were 4.2 decades off, too high in 8, which misses, and is no better than guessing one value for all (rev-vdW-DF2 was 4.0 decades off, too high in 8, and misses). About half of those references are our estimates from the dose that saturates a face, whereas the calculation is for its best site. The 12 chances that H₂ or CH₄ reacts at a collision with a metal were 1.6 decades off, too high in 12, which passes (rev-vdW-DF2 was 1.0 decades off, too high in 10, and passes). The 43 full layers' densities were 27% off, which misses. On metals the outcome was right for 42 of 43 molecules that react on heating, and 18 of 27 that leave whole, which misses. Another 5 of its slowest cases hadn't ended. No rate was checked for a precursor of Mo, Ru or Hf, on a native oxide, or for any precursor on a layer. The SiO₂ slab isn't in its lowest form. The values here count from the slab as it was prepared, unless they say otherwise.", "definitions": "Energies are electronic ones, in eV, with no zero-point term. A binding energy, a top and a reaction energy count from the surface and the molecule apart, and are negative where they lie lower. A reaction's top is its highest saddle, or what stands in for one, and its products may lie higher still. Its barrier is that top above the whole molecule's bound state, as it's given. No barrier was searched between that state and the gas or a path's start, so the desorption barrier is taken as the binding's size. A reaction's values are those of the site where its path was followed, and its product may lie lower at another. A table of the fastest reaction's rates takes each method's own fastest at each temperature. A star marks what is bound to the surface, and ·H a molecule or ligand that has taken up a hydrogen.", "rates": {"about": "Rates are by transition-state theory, from each named method's energies on r²SCAN+rVV10's structures, with a value for each temperature. The spread is the range of the methods' logarithms. rev-vdW-DF2 and optB88-vdW are close kin, so their agreement shows little. Gases are ideal, with their translation, rigid rotation, symmetry number and spin. Calculated vibrations are r²SCAN+rVV10's harmonic ones, of the whole molecule and of the surface's light atoms that it engages. A small imaginary one counts as real, and any under 50 cm⁻¹ is raised to that. Estimated vibrations come from a rule of ours, which turns a gas's rigid motions into soft vibrations and is fitted to calculated ones, so their prefactors are only typical ones. On 919 calculated states, most of them outside that fit, it misses the free energy's thermal part by 12% on average (about 13-fold in a rate at 280 °C), and by far more with bulky ligands, so it's shifted to match a like calculated state where there is one. Where H₂ meets a precursor's fragment, the estimate for a top or an added product is instead the median of the like calculated ones, which misses those by 7% on average. Every site is taken to cover 0.2 nm², to match the calculated one, to ignore its neighbours and to trap each molecule that strikes it while it's empty. Desorption follows from that by detailed balance. “At once” marks a constant over kT/h, about 10¹³ s⁻¹, where this theory fails and no spread is given. A reaction's rate is how fast an unreacted site is converted for good, if that were its only reaction. A product can fall back until its by-product leaves, or until a further step uses it up, which is assumed to take a second. Only the time that a site spends unreacted is counted, unless a reaction's note says otherwise, so a rate can exceed that step's. The rate includes the wait for a molecule, so it can't exceed the collisions, and methods that all reach that limit may still differ on the barrier. Tunnelling, other conformers and a weakly bound molecule's free gliding are left out, so the spread isn't the whole error. These are single steps on an ideal face, and not rates of growth.", "celsius": [150, 250, 350], "pressures_Pa": {"precursor": 10, "co-reactant": 100}}, "surfaces": {"oxidised Ru": {"is": "a disordered RuO₂ layer on Ru(0001), with 3.8 OH per nm² (a model of ruthenium's native oxide)", "note": "This is one patch of 1.6 nm², whose sites differ from each other and from other patches', and it has many forms of much the same energy. Its thickness and oxygen content were set, and not calculated. In r²SCAN+rVV10 some of its Ru have weak moments, which weren't checked against a measurement.", "work_function_eV": {"r²SCAN+rVV10": 5.54}}, "SiO₂": {"is": "amorphous SiO₂ with 4.1 OH per nm²", "note": "This is one patch of 1.5 nm² of one glass, whose sites differ from each other and from other patches'. It has strained small rings, and hollows about 5 Å deep.", "slab's_band_edges_from_the_vacuum_eV": {"r²SCAN+rVV10": {"highest_filled": -8.15, "lowest_empty": -1.93}, "HSE06-D3(BJ)": {"highest_filled": -9.09, "lowest_empty": -1.75}}}}, "precursor_on_the_clean_surfaces": {"oxidised Ru": {"cell": "1.57 nm², 132 atoms before the gas, 1×1 k-points and 540 eV", "doubts": ["Some of these results are doubtful; see the notes after them."], "whole_molecule": {"held_by": "1 hydrogen bond between its O and the face's H", "shortest_distances_Å": {"its O to the face's H": 2.14}, "bader_charge_of_the_bound_molecule_e": 0.11, "binding_energy_eV": {"r²SCAN+rVV10": -1.05, "rev-vdW-DF2": -0.79, "optB88-vdW": -1.06, "spread": "0.27 eV (26%)"}, "vibrations": "calculated", "desorption": {"log10_prefactor_per_second_at_250_C": 17.8, "log10_rate_constant_per_second": {"r²SCAN+rVV10": [6.6, 8.8, 10.2], "rev-vdW-DF2": [9.6, 11.2, 12.3], "optB88-vdW": [6.5, 8.7, 10.1], "spread": [3.1, 2.5, 2.2]}}}, "fastest_reaction_by_r²SCAN+rVV10_at_250_C": {"equation": "Ru(chd)(CO)₃ → Ru(chd)(CO)₂* + CO", "doubts": ["Some of these results are doubtful; see the notes after them."], "sort": "loss of its CO to the gas", "lengths_at_its_top_Å": {"Ru–C, parting": 3.06, "Ru–O, forming": 1.93}, "barrier_eV": {"r²SCAN+rVV10": 0.64, "rev-vdW-DF2": 0.87, "optB88-vdW": 0.88, "spread": "0.24 eV (38%)"}, "reaction_energy_with_the_by_product_in_the_gas_eV": {"r²SCAN+rVV10": -0.42, "rev-vdW-DF2": 0.06, "optB88-vdW": -0.15, "spread": "0.48 eV (114%)"}, "the_same_with_the_product_settled_to_a_lower_form_which_the_rates_do_not_use_eV": {"r²SCAN+rVV10": -0.97, "rev-vdW-DF2": -0.68, "optB88-vdW": -0.82, "spread": "0.29 eV (30%)"}, "desorption_barrier_of_the_by_product_eV": {"r²SCAN+rVV10": 0.14, "rev-vdW-DF2": 0.12, "optB88-vdW": 0.16, "spread": "0.04 eV (29%)"}, "vibrations": "calculated and estimated", "log10_prefactor_per_second_at_250_C": 11.9, "notes_on_the_results": {"doubts": ["Its path passes through a minimum at -1.73 eV in r²SCAN+rVV10, and its rate includes the wait there, with another state's vibrations standing in for that minimum's."]}}, "log10_rate_of_the_fastest_reaction_per_site_per_second": {"r²SCAN+rVV10": [2.4, -0.7, 0.6], "rev-vdW-DF2": [-3.1, -3.4, -3.2], "optB88-vdW": [0.3, -1.0, -1.1], "spread": [5.5, 2.7, 3.8]}, "other_reactions": [{"equation": "Ru(chd)(CO)₃ → RuC₉H₈O₃*, with new covalent bonds", "r²SCAN+rVV10": {"reaction_energy_eV": -1.63}, "notes_on_the_results": {"doubts": ["At 250 °C its product mostly falls back."]}}, {"equation": "Ru(chd)(CO)₃ → Ru(chd)(CO)₂* + CO*", "r²SCAN+rVV10": {"reaction_energy_eV": -0.97}, "notes_on_the_results": {"doubts": ["At 250 °C its product mostly falls back."]}}, {"equation": "Ru(chd)(CO)₃ → C₉H₇O₃Ru* + H*, by C–H scission", "r²SCAN+rVV10": {"reaction_energy_eV": -1.61}}, {"equation": "O–H* + Ru(chd)(CO)₃ → O–Ru(CO)₃(chd·H)*", "doubts": ["Some of these results are doubtful; see the notes after them."], "r²SCAN+rVV10": {"reaction_energy_eV": -0.91}, "notes_on_the_results": {"doubts": ["At 250 °C its product mostly falls back.", "Its path passes through a minimum at -1.73 eV in r²SCAN+rVV10, and its rate includes the wait there, with another state's vibrations standing in for that minimum's. At 250 °C its product mostly returns to that minimum, so that wait rests on the assumed further step, and would be shorter if that is quicker."]}}, {"equation": "Ru(chd)(CO)₃ → Ru(CO)₃* + chd*", "doubts": ["Some of these results are doubtful; see the notes after them."], "r²SCAN+rVV10": {"reaction_energy_eV": -0.98}, "notes_on_the_results": {"doubts": ["Its saddle is very loose, or another motion's."]}}], "notes_on_the_results": {"doubts": ["The lowest pose, at -1.58 eV in r²SCAN+rVV10, has one of the molecule's own bonds open. It isn't taken as the bound molecule, as a reaction's path opens such a bond on its way. That can be easy, and a molecule that settles in that pose is held more firmly, and may face higher barriers, than is given."]}}, "SiO₂": {"cell": "1.45 nm², 101 atoms before the gas, 1×1 k-points and 540 eV", "whole_molecule": {"held_by": "2 hydrogen bonds between its O and the face's H", "shortest_distances_Å": {"its O to the face's H": 1.79}, "bader_charge_of_the_bound_molecule_e": 0.03, "binding_energy_eV": {"r²SCAN+rVV10": -0.96, "rev-vdW-DF2": -0.81, "optB88-vdW": -1.17, "HSE06-D3(BJ)": -1.04, "ωB97M-V": -0.96, "spread": "0.36 eV (37%)"}, "vibrations": "calculated", "desorption": {"log10_prefactor_per_second_at_250_C": 19.0, "log10_rate_constant_per_second": {"r²SCAN+rVV10": [8.9, 10.8, 12.1], "rev-vdW-DF2": [10.7, 12.3, "at once"], "optB88-vdW": [6.4, 8.8, 10.4], "HSE06-D3(BJ)": [7.9, 10.1, 11.5], "ωB97M-V": [8.9, 10.8, 12.1], "spread": [4.3, 3.5, null]}}}, "fastest_reaction_by_r²SCAN+rVV10_at_250_C": {"equation": "Ru(chd)(CO)₃ → Ru(chd)(CO)₂* + CO", "doubts": ["Some of these results are doubtful; see the notes after them."], "sort": "loss of its CO to the gas", "lengths_at_its_top_Å": {"Ru–C, parting": 3.04, "Ru–O, forming": 2.7}, "barrier_eV": {"r²SCAN+rVV10": 1.84, "rev-vdW-DF2": 1.8, "optB88-vdW": 1.75, "HSE06-D3(BJ)": 1.83, "ωB97M-V": 1.55, "spread": "0.29 eV (16%)"}, "reaction_energy_with_the_by_product_in_the_gas_eV": {"r²SCAN+rVV10": 0.91, "rev-vdW-DF2": 0.96, "optB88-vdW": 0.65, "HSE06-D3(BJ)": 0.76, "ωB97M-V": 0.55, "spread": "0.41 eV (45%)"}, "the_same_with_the_product_settled_to_a_lower_form_which_the_rates_do_not_use_eV": {"r²SCAN+rVV10": 0.72, "rev-vdW-DF2": 0.78, "optB88-vdW": 0.41, "HSE06-D3(BJ)": 0.58, "ωB97M-V": 0.39, "spread": "0.39 eV (54%)"}, "desorption_barrier_of_the_by_product_eV": {"r²SCAN+rVV10": 0.13, "rev-vdW-DF2": 0.11, "optB88-vdW": 0.16, "HSE06-D3(BJ)": 0.14, "ωB97M-V": 0.12, "spread": "0.05 eV (38%)"}, "vibrations": "calculated and estimated", "log10_prefactor_per_second_at_250_C": 14.9, "notes_on_the_results": {"doubts": ["Another proposed path, which might be lower, came to nothing in DFT."]}}, "log10_rate_of_the_fastest_reaction_per_site_per_second": {"r²SCAN+rVV10": [-8.2, -9.3, -7.9], "rev-vdW-DF2": [-10.3, -10.4, -8.8], "optB88-vdW": [-5.8, -6.6, -5.6], "HSE06-D3(BJ)": [-9.1, -8.5, -7.2], "ωB97M-V": [-7.9, -6.6, -5.6], "spread": [4.5, 3.8, 3.2]}, "other_reactions": [{"equation": "O–H* + Ru(chd)(CO)₃ → O–Ru(CO)₃(chd·H)*", "doubts": ["Its top is the highest structure on the lowest way through all that DFT's search calculated, and may be no true saddle."], "r²SCAN+rVV10": {"reaction_energy_eV": -0.69}, "notes_on_the_results": {"doubts": ["At 250 °C its product mostly falls back."]}}]}}, "co_reactant_on_the_clean_surface": {"oxidised Ru": {"cell": "1.57 nm², 132 atoms before the gas, 1×1 k-points and 540 eV", "whole_molecule": {"held_by": "no bond or hydrogen bond, going by distances", "shortest_distances_Å": {"its H to the face's Ru": 1.98}, "its_most_stretched_bond": "H–H, by 6%", "bader_charge_of_the_bound_molecule_e": 0.08, "binding_energy_eV": {"r²SCAN+rVV10": -0.27, "rev-vdW-DF2": -0.15, "optB88-vdW": -0.15, "spread": "0.12 eV (44%)"}, "vibrations": "calculated", "desorption": {"log10_rate_constant_per_second": {"r²SCAN+rVV10": ["at once", "at once", "at once"], "rev-vdW-DF2": ["at once", "at once", "at once"], "optB88-vdW": ["at once", "at once", "at once"]}}}, "fastest_reaction_by_r²SCAN+rVV10_at_250_C": {"equation": "OH* + H₂ → H* + H₂O", "sort": "condensation of its H–H with the face's O–H group", "lengths_at_its_top_Å": {"H–H, parting": 0.86, "H–O, forming": 1.56, "Ru–H, forming": 1.87}, "barrier_eV": {"r²SCAN+rVV10": 0.54, "rev-vdW-DF2": 0.55, "optB88-vdW": 0.61, "spread": "0.07 eV (13%)"}, "top_eV": {"r²SCAN+rVV10": 0.27, "rev-vdW-DF2": 0.4, "optB88-vdW": 0.46, "spread": "0.19 eV (70%)"}, "reaction_energy_with_the_by_product_in_the_gas_eV": {"r²SCAN+rVV10": 0.39, "rev-vdW-DF2": 0.43, "optB88-vdW": 0.5, "spread": "0.11 eV (28%)"}, "desorption_barrier_of_the_by_product_eV": {"r²SCAN+rVV10": 1.27, "rev-vdW-DF2": 1.13, "optB88-vdW": 1.16, "spread": "0.14 eV (11%)"}, "vibrations": "calculated", "log10_prefactor_per_second_at_250_C": 12.2}, "log10_rate_of_the_fastest_reaction_per_site_per_second": {"r²SCAN+rVV10": [-0.8, 0.0, 0.5], "rev-vdW-DF2": [-2.4, -1.3, -0.6], "optB88-vdW": [-3.0, -1.8, -1.0], "spread": [2.2, 1.8, 1.5]}, "other_reactions": [{"equation": "H₂ → H* + H*", "r²SCAN+rVV10": {"top_eV": -0.2, "reaction_energy_eV": -0.72}, "notes_on_the_results": {"doubts": ["At 250 °C its product mostly falls back."]}}]}}, "co_reactant_on_what_the_precursor_leaves_at_250_C": {"oxidised Ru": {"the_fragment": "It's the product of Ru(chd)(CO)₃ → Ru(chd)(CO)₂* + CO. The fragment is taken as given. By r²SCAN+rVV10 at 250 °C and 10 Pa it forms at 10^-0.7 s⁻¹ for each site. That first reaction has doubts of its own. An atom that is called the face's may be the fragment's.", "cell": "1.57 nm², 151 atoms before the gas, 1×1 k-points and 540 eV", "whole_molecule": {"held_by": "no bond or hydrogen bond, going by distances", "shortest_distances_Å": {"its H to the face's Ru": 1.96}, "its_most_stretched_bond": "H–H, by 6%", "bader_charge_of_the_bound_molecule_e": 0.08, "binding_energy_eV": {"r²SCAN+rVV10": -0.25, "rev-vdW-DF2": -0.13, "optB88-vdW": -0.14, "spread": "0.12 eV (48%)"}, "vibrations": "calculated", "desorption": {"log10_rate_constant_per_second": {"r²SCAN+rVV10": ["at once", "at once", "at once"], "rev-vdW-DF2": ["at once", "at once", "at once"], "optB88-vdW": ["at once", "at once", "at once"]}}}, "fastest_reaction_by_r²SCAN+rVV10_at_250_C": {"equation": "Ru(chd)(CO)₂* + H₂ → Ru(chd)(CO)(H₂)* + CO", "sort": "displacement of the fragment's CO", "lengths_at_its_top_Å": {"Ru–C, parting": 2.23, "Ru–H, forming": 1.94}, "barrier_eV": {"r²SCAN+rVV10": 0.7, "rev-vdW-DF2": 0.71, "optB88-vdW": 0.68, "spread": "0.03 eV (4%)"}, "top_eV": {"r²SCAN+rVV10": 0.45, "rev-vdW-DF2": 0.58, "optB88-vdW": 0.55, "spread": "0.13 eV (29%)"}, "reaction_energy_with_the_by_product_in_the_gas_eV": {"r²SCAN+rVV10": 1.56, "rev-vdW-DF2": 1.58, "optB88-vdW": 1.53, "spread": "0.05 eV (3%)"}, "desorption_barrier_of_the_by_product_eV": {"r²SCAN+rVV10": 1.28, "rev-vdW-DF2": 1.02, "optB88-vdW": 1.01, "spread": "0.27 eV (21%)"}, "vibrations": "calculated", "log10_prefactor_per_second_at_250_C": 13.0}, "log10_rate_of_the_fastest_reaction_per_site_per_second": {"r²SCAN+rVV10": [-8.7, -7.3, -4.9], "rev-vdW-DF2": [-11.0, -7.5, -5.1], "optB88-vdW": [-10.4, -7.0, -4.7], "spread": [2.3, 0.5, 0.4]}, "other_reactions": [{"equation": "Ru(chd)(CO)₂* + H₂ → RuH(CO)₂(chd·H)*, with further changes of bonds, and then C₆H₁₀ leaves to the gas", "r²SCAN+rVV10": {"top_eV": 0.59, "reaction_energy_with_the_by_product_in_the_gas_eV": 1.76}}, {"equation": "Ru(chd)(CO)₂* + H₂ → RuH(chd)(CO)₂* + H*, with that H on an atom that held the fragment", "r²SCAN+rVV10": {"top_eV": 1.27}}, {"equation": "Ru(chd)(CO)₂* + H₂ → Ru(chd)(CO)₂(H₂), which leaves the face", "r²SCAN+rVV10": {"top_eV": 1.27, "reaction_energy_with_the_by_product_in_the_gas_eV": 2.32, "the_same_with_the_product_settled_to_a_lower_form_which_the_rates_do_not_use_eV": 2.17}}]}, "SiO₂": {"the_fragment": "It's the product of Ru(chd)(CO)₃ → Ru(chd)(CO)₂* + CO. The fragment is taken as given. By r²SCAN+rVV10 at 250 °C and 10 Pa it forms at 10^-9.3 s⁻¹ for each site. That first reaction has doubts of its own. An atom that is called the face's may be the fragment's.", "cell": "1.45 nm², 120 atoms before the gas, 1×1 k-points and 540 eV", "whole_molecule": {"held_by": "no bond or hydrogen bond, going by distances", "shortest_distances_Å": {"its H to the face's H": 2.26}, "bader_charge_of_the_bound_molecule_e": 0.0, "binding_energy_eV": {"r²SCAN+rVV10": -0.07, "rev-vdW-DF2": -0.02, "optB88-vdW": -0.06, "HSE06-D3(BJ)": -0.05, "spread": "0.05 eV"}, "vibrations": "calculated", "desorption": {"log10_rate_constant_per_second": {"r²SCAN+rVV10": ["at once", "at once", "at once"], "rev-vdW-DF2": ["at once", "at once", "at once"], "optB88-vdW": ["at once", "at once", "at once"], "HSE06-D3(BJ)": ["at once", "at once", "at once"]}}}, "fastest_reaction_by_r²SCAN+rVV10_at_250_C": {"equation": "Ru(chd)(CO)₂* + H₂ → Ru(chd)(CO)₂(H₂), which leaves the face", "doubts": ["Its top is the highest structure on the lowest way through all that DFT's search calculated, and may be no true saddle.", "Some of these results are doubtful; see the notes after them."], "sort": "displacement of the whole fragment from the face", "lengths_at_its_top_Å": {"Ru–O, parting": 2.81, "Ru–H, forming": 4.27}, "barrier_eV": {"r²SCAN+rVV10": 0.12, "rev-vdW-DF2": 0.05, "optB88-vdW": 0.05, "HSE06-D3(BJ)": 0.09, "spread": "0.07 eV (58%)"}, "top_eV": {"r²SCAN+rVV10": 0.05, "rev-vdW-DF2": 0.02, "optB88-vdW": -0.01, "HSE06-D3(BJ)": 0.04, "ωB97M-V": 0.11, "spread": "0.12 eV"}, "reaction_energy_with_the_by_product_in_the_gas_eV": {"r²SCAN+rVV10": 0.48, "rev-vdW-DF2": 0.43, "optB88-vdW": 0.81, "HSE06-D3(BJ)": 0.48, "ωB97M-V": 0.46, "spread": "0.38 eV (79%)"}, "desorption_barrier_of_the_by_product_eV": {"r²SCAN+rVV10": 1.04, "rev-vdW-DF2": 0.93, "optB88-vdW": 1.27, "HSE06-D3(BJ)": 1.14, "ωB97M-V": 1.02, "spread": "0.34 eV (33%)"}, "vibrations": "calculated and estimated", "log10_prefactor_per_second_at_250_C": 13.3, "notes_on_the_results": {"doubts": ["An approximate top stands in for its transition state, so its rate is rough.", "Its top has no imaginary vibration among the atoms that were moved, so it's very flat, or needs more of the face to move."]}}, "log10_rate_of_the_fastest_reaction_per_site_per_second": {"r²SCAN+rVV10": [3.3, 3.9, 4.2], "rev-vdW-DF2": [3.7, 4.2, 4.5], "optB88-vdW": [-0.7, 1.1, 2.3], "HSE06-D3(BJ)": [3.4, 3.9, 4.3], "spread": [4.4, 3.1, 2.2]}, "other_reactions": [{"equation": "Ru(chd)(CO)₂* + H₂ → RuH(CO)₂(chd·H)*, and then RuC₈H₁₀O₂ leaves to the gas", "doubts": ["Its top is the highest structure on the lowest way through all that DFT's search calculated, and may be no true saddle.", "Some of these results are doubtful; see the notes after them."], "r²SCAN+rVV10": {"top_eV": 0.05, "reaction_energy_with_the_by_product_in_the_gas_eV": 0.32}, "notes_on_the_results": {"doubts": ["A stretch of that way, between two like minima, has no located saddle, and a higher one may lie there.", "Its top has no imaginary vibration among the atoms that were moved, so it's very flat, or needs more of the face to move.", "Its by-product was taken away and the rest relaxed. A short scan of any bond that held it met nothing harder than the reaction itself, but no saddle was searched for, so the rate is an upper limit."]}}, {"equation": "Ru(chd)(CO)₂* + H₂ → Ru(chd)(CO)(H₂)* + CO", "doubts": ["Its top is the highest structure on the lowest way through all that DFT's search calculated, and may be no true saddle."], "r²SCAN+rVV10": {"top_eV": 1.33, "reaction_energy_with_the_by_product_in_the_gas_eV": 1.51}, "notes_on_the_results": {"doubts": ["At its path's end the fragment's metal has lost its last bond to the face, which the equation doesn't show."]}}]}}, "comparison": {"about": "These are calculated steps on ideal slabs, and no forecast of whether or where a film grows, even where the methods agree. A rule that we built on such steps called 22 of 50 published cases of selective deposition rightly (44%), where always saying “no selectivity” gets 25. What follows comes from the same states as the rates above. The precursor's uptake is how often an empty site gains it for at least a second. Where the bound molecule stays that long, every collision is assumed to count, less any that a calculated saddle before that state turns back. Otherwise it's the collisions times the chance of its likeliest reaction that leaves its central atom there. It has a range where a product can fall back or carry that atom off, or where the whole molecule, if it ignored its neighbours, would fill most sites but leaves within a second, as the further step that uses that state up takes a second or no time. Where r²SCAN+rVV10 has a by-product leave within that second, its calculated exit is the further step, and gives no range.", "log10_of_the_precursor's_uptake_on_oxidised Ru_over_that_on_SiO₂": {"r²SCAN+rVV10": ["2.8 to 12.3", "1.8 to 12.7", "1.5 to 10.5"], "rev-vdW-DF2": ["-2.2 to 12.7", "-2.4 to 12.0", "-2.0 to 9.8"], "optB88-vdW": ["-2.4 to 10.0", "-2.8 to 10.6", "-2.4 to 8.9"], "spread": [5.2, 4.6, 3.9]}, "at_250_C": "By r²SCAN+rVV10, on oxidised Ru the precursor is taken up by reacting (Ru(chd)(CO)₃ → Ru(chd)(CO)₂* + CO), at about 10^1 s⁻¹, or at about 10^3 s⁻¹ if the product of another path (Ru(chd)(CO)₃ → RuC₉H₈O₃*, with new covalent bonds), which can fall back, is used up at once. On oxidised Ru the uptake is that into a deep minimum on that path, from which the rest of the reaction can be far slower. On SiO₂ the precursor is taken up by reacting (Ru(chd)(CO)₃ → Ru(chd)(CO)₂* + CO), at about 10^-9 s⁻¹, or at very roughly 10^-1 s⁻¹ if the product of another path (O–H* + Ru(chd)(CO)₃ → O–Ru(CO)₃(chd·H)*), which can fall back, is used up at once. On SiO₂ that reaction may have an easier way than the one that is given, so the rate may be too low. Its calculated uptake is at least tenfold faster on oxidised Ru by r²SCAN+rVV10, but left undecided between the two by rev-vdW-DF2 and optB88-vdW."}, "run_times": {"about": "Measured hours of all the calculations that this pair draws on, most of which other records share. A card is a GPU.", "programs": ["dft", "dft", "PET-MAD-S 1.6.0", "PET-OMat-S 1.0.0", "dft-python", "dft-python", "simple-dftd3 1.7"], "r²SCAN+rVV10": {"core_hours": 4870.18, "card_hours": 0.81}, "rev-vdW-DF2": {"core_hours": 206.62}, "optB88-vdW": {"core_hours": 262.94}, "HSE06-D3(BJ)": {"core_hours": 37.26, "card_hours": 0.05}, "ωB97M-V": {"core_hours": 113.92, "card_hours": 0.11}, "searches, and other runs": {"core_hours": 1518.76, "card_hours": 0.22}}}